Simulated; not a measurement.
{"formula": "Hf2MoCu", "space_group": "Fm-3m", "property": "Bader charges", "method": {"name": "r²SCAN, with Bader's analysis of the density", "program": "our DFT code", "known_error": "In our tests on over 100 crystals, our DFT code's and VASP's mean charges of an element differed by 0.01 e in the median, and by about 0.3 e at most, in perchlorates, where our DFT code's match a calculation with all the electrons."}, "notes": ["A Bader charge is not an oxidation state: in a salt it's usually smaller, and in an alloy it also counts how the atoms share the space.", "Our own script averages the atoms' charges, and gives any maximum of the density on a bond between two like atoms of a non-metal or metalloid to those atoms.", "Electrons between the atoms, as in an electride, count as an atom's unless the density has a maximum there.", "The values leave out spin–orbit coupling."], "values": {"mean_charges_e": {"Hf": 1.2, "Mo": -1.45, "Cu": -0.94}, "mean_basin_volumes_Å3": {"Hf": 15.0, "Mo": 23.0, "Cu": 16.7}}, "structure": {"cell": {"a": 6.531}, "sites": [["Hf", "8c", 0.25, 0.25, 0.25], ["Mo", "4a", 0, 0, 0], ["Cu", "4b", 0.5, 0.5, 0.5]], "relaxed_in": "r²SCAN", "starting_structure": "a calculated one from the Alexandria database"}, "ground_state": {"method": "r²SCAN", "program": "our DFT code", "energy_above_hull_meV_per_atom": 70, "magnetic_order": "none"}, "run_times": {"this_property": ["Our DFT code, r²SCAN single point with Bader charges (4 atoms, 15×15×15 k-mesh): 21 s on 4 vCPUs (Intel Xeon)."]}}